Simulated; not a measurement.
{"formula": "MnNi3Al2", "space_group": "P-3m1", "property": "magnetic moments under pressure", "method": {"name": "r²SCAN, from cells of slightly less and more volume with the shape and atoms relaxed, at 0 K", "program": "dft", "known_error": "In our tests of r²SCAN on three strongly magnetic metals, the net moment's fall with pressure was within 12% of the measured one in two of them, but three times too small in YFe₂, and in 29 crystals whose d ln m/d ln V was 1 or more, another meta-GGA found no magnetic order in half, and typically differed by a factor of two in the rest."}, "notes": ["The remaining notes are on the crystal's structure and ground state.", "r²SCAN can give a metal moments that are too large, or that the real one lacks, and can choose the wrong order."], "values": {"log_moment_slope_with_log_volume": 0.51, "hydrostatic_bulk_modulus_GPa": 167}, "structure": {"cell": {"a": 4.056, "c": 5.006}, "sites": [["Mn", "1a", 0, 0, 0], ["Ni", "1b", 0, 0, 0.5], ["Ni", "2d", "1/3", "2/3", 0.1705], ["Al", "2d", "1/3", "2/3", 0.6708]], "relaxed_in": "r²SCAN", "starting_structure": "a calculated one from the Alexandria database"}, "ground_state": {"method": "r²SCAN", "program": "dft", "energy_above_hull_meV_per_atom": 10, "magnetic_order": "antiferromagnetic"}, "notes_on_the_results": {"notes": ["With 2% less and more volume (steps of 0.02 in ln V), and the shape and atoms relaxed, in the same magnetic order, the pressure changes by +3.49 and −3.20 GPa, which is a bulk modulus of 167 GPa. Each 1% of volume changes a by 0.33% and c by 0.35%.", "The integral of the spin density's size, which is 0.88 μB per atom, changes by −1.01% when squeezed and by +1.01% when stretched, so d ln m/d ln V is 0.51."]}, "run_times": {"this_property": ["r²SCAN relaxation in a fixed cell, 5 runs (12 atoms, 576 k-points, spin-polarised): from 13 s (1 step) to 23 s (3 steps) on 16 vCPUs (AMD EPYC), summing to 98 s."]}}